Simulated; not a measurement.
{"formula": "Y3RhIr2Al2Sn", "space_group": "Amm2", "property": "plasma frequency and Fermi velocity", "method": {"name": "r²SCAN", "program": "The DFT code and BoltzTraP2 26.3.1", "known_error": "In our tests on 28 metals, its plasma frequencies missed the measured ones by 13% in the median and were mostly too high, most of all in the magnets Fe and FeSn, at 1.7 and 2.6 times the measured."}, "notes": ["BoltzTraP2 interpolated the bands from 1368 irreducible k-points. The sums over the Fermi surface are at 300 K, without spin–orbit coupling. The plasma frequency is Drude's, unscreened. All electrons are taken to have one mean free path λ, which isn't calculated. Correlations that make electrons heavier are left out."], "structure": {"cell": {"a": 4.034, "b": 12.307, "c": 7.157}, "sites": [["Y", "2a", 0, 0, 0], ["Y", "4d", 0, 0.2074, 0.3804], ["Rh", "2a", 0, 0, 0.6038], ["Ir", "4e", 0.5, 0.1724, 0.0818], ["Al", "4e", 0.5, 0.1207, 0.7151], ["Sn", "2b", 0.5, 0, 0.3452]], "relaxed_in": "r²SCAN", "starting_structure": "a calculated one from the Open Quantum Materials Database"}, "values": {"plasma_frequency_eV": 3.39, "rms_fermi_velocity_1e5_m_per_s": 3.95, "resistivity_times_mean_free_path_1e-16_ohm_m2": 17.9, "lowest_plasma_frequency_eV": 2.31, "highest_plasma_frequency_eV": 4.79, "resistivity_times_mean_free_path_along_best_axis_1e-16_ohm_m2": 8.89, "resistivity_times_mean_free_path_along_worst_axis_1e-16_ohm_m2": 38.0}, "ground_state": {"method": "r²SCAN", "program": "dft", "energy_above_hull_meV_per_atom": 76, "magnetic_order": "none"}, "notes_on_the_results": {"notes": ["The plasma frequency is 4.79 eV along a, 2.46 along c and 2.31 along b, with a root mean square of 3.39. On their own k-mesh, these sums have 0.56 states per eV and atom at the Fermi level.", "The resistivity times λ is 8.89 × 10⁻¹⁶ Ω m² along a, 35.0 along c and 38.0 along b, with a harmonic mean of 17.9."]}, "run_times": {"this_property": ["r²SCAN single point with band energies (9 atoms, 240 k-points, bands at 80 k-points): 24 s on 4 vCPUs (AMD EPYC).", "r²SCAN single point with band energies, 6 runs (9 atoms, 240 k-points): from 16 s (bands at 320 k-points) to 36 s (bands at 1,368 k-points) on 16 vCPUs (AMD EPYC), summing to 2.1 min.", "BoltzTraP2, band interpolation and Boltzmann transport, 4 runs (9 atoms, 7 bands): from 4 s (80 irreducible k-points) to 11 s (1,368 irreducible k-points) on 4 vCPUs (Intel Xeon), summing to 24 s.", "Together these used 37 vCPU-minutes."]}}